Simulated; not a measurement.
{"formula": "Ta4Ni3S16", "space_group": "C2/m", "property": "band gap", "method": {"name": "HSE06, without phonons or spin–orbit coupling, but for the values that name the coupling", "program": "dft", "known_error": "In our tests HSE06 closed several narrow gaps, of up to 0.3 eV, and an optical one of 0.75 eV. A zero can also be false where the real crystal has a lower symmetry."}, "notes": ["The calculation keeps the crystal's symmetry, so it could miss a gap that needs orbitals or charges to order, or atoms to pair."], "caution": "The crystal's structure or ground state is in some doubt; see the notes after the results.", "structure": {"cell": {"a": 19.066, "b": 3.355, "c": 15.29, "beta": 118.48}, "sites": [["Ni", "2a", 0, 0, 0], ["Ni", "4i", 0.1631, 0, 0.7079], ["Ta", "4i", 0.2822, 0, 0.4136], ["Ta", "4i", 0.4196, 0, 0.1448], ["S", "4i", 0.0151, 0, 0.2619], ["S", "4i", 0.1129, 0, 0.5363], ["S", "4i", 0.1157, 0, 0.9907], ["S", "4i", 0.1831, 0, 0.8678], ["S", "4i", 0.2403, 0, 0.2451], ["S", "4i", 0.3163, 0, 0.6019], ["S", "4i", 0.4256, 0, 0.3131], ["S", "4i", 0.4592, 0, 0.8876]], "relaxed_in": "r²SCAN+rVV10", "starting_structure": "a guess, made by putting other elements into a known structure and scaling its cell"}, "values": {"band_gap_eV": 0.0, "band_gap_with_spin_orbit_eV": 0.0}, "ground_state": {"method": "r²SCAN+rVV10", "program": "dft", "energy_above_hull_meV_per_atom": 61, "band_gap_eV": 0.0, "band_gap_with_spin_orbit_eV": 0.0, "magnetic_order": "none"}, "notes_on_the_results": {"notes": ["The bands touch, cross or nearly do, so any gap is under 0.05 eV.", "The band edges aren't followed once the gap has closed, so how far the bands overlap or have crossed is unknown.", "When HSE06 is made self-consistent with spin–orbit coupling, any gap is still under 0.05 eV.", "The remaining notes are on the crystal's structure and ground state.", "The ground state's bands, in r²SCAN+rVV10, touch or overlap only slightly, and that functional can close a real gap."]}, "run_times": {"this_property": ["HSE06 single point with band energies (23 atoms, 45 k-points, bands at 11 k-points): 32 s on 32 vCPUs (AMD EPYC).", "HSE06 single point (23 atoms, 45 k-points): 21 s on 32 vCPUs (AMD EPYC).", "HSE06+SOC single point with band energies (23 atoms, 45 k-points, bands at 4 k-points): 12 min on 8 vCPUs (AMD EPYC).", "Together these used 2.1 vCPU-hours."]}}